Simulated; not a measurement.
{"formula": "CsLiSO4", "space_group": "Pnma", "property": "relaxed structure and ground state", "method": {"name": "vdW-DF3-opt2", "program": "VASP 6.6.1", "in_general": "The crystal is relaxed with density functional theory in VASP, a plane-wave PAW code, using vdW-DF3-opt2, a nonlocal van der Waals functional, with spin. DFT starts from a learned potential's guess (PET-MAD or PET-OMat) where that lies near the starting structure, and from the starting structure too where the guess goes far. A few collinear magnetic orders are tried wherever a moment survives, and the relaxation keeps the starting symmetry unless such an order lowers it. All this is at 0 K, for perfectly ordered crystals, without zero-point energy, spin–orbit coupling or a Hubbard U. VASP gives the energies, forces and stresses, and our own optimiser moves the atoms and the cell, with the stress corrected for the finite cutoff."}, "values": {"volume_Å3_per_atom": 15.91, "density_g_per_cm3": 3.52, "formation_energy_eV_per_atom": -2.025, "band_gap_eV": 5.31, "least_direct_gap_eV": 5.31, "magnetic_order": "none"}, "structure": {"cell": {"a": 8.54, "b": 5.447, "c": 9.576}, "sites": [["Cs", "4c", 0.0023, 0.25, 0.22], ["Li", "4c", 0.3177, 0.25, 0.9188], ["S", "4c", 0.2125, 0.25, 0.5792], ["O", "4c", 0.0391, 0.25, 0.5728], ["O", "4c", 0.2648, 0.25, 0.7275], ["O", "8d", 0.224, 0.5271, 0.0079]], "relaxed_in": "vdW-DF3-opt2", "starting_structure": "a measured one from the Crystallography Open Database", "before_relaxation": {"space_group": "Pnma", "cell": {"a": 8.82, "b": 5.456, "c": 9.456}, "sites": [["Cs", "4c", 0.0015, 0.25, 0.2157], ["Li", "4c", 0.331, 0.25, 0.916], ["S", "4c", 0.204, 0.25, 0.5831], ["O", "4c", 0.0412, 0.25, 0.594], ["O", "4c", 0.2632, 0.25, 0.726], ["O", "8d", 0.2391, 0.5325, 0.0101]]}}, "measured": ["Measured at an unlisted temperature: a = 8.820 Å, b = 5.456 Å and c = 9.456 Å (Doklady Akademii Nauk SSSR 247, 1384, 1979; COD 1530212). The relaxed volume is 2.1% smaller. In the measured cell, the relaxed fractional coordinates put every atom within 0.21 Å of its measured place. One S atom's 4 nearest O in the measured crystal lie at a mean of 1.45 Å, and in the relaxed one the same atoms lie at a mean of 1.49 Å. Either the calculation or the measurement may be at fault, since published coordinates are often much less sure than the cell."], "notes_on_the_results": {"notes": ["Relaxed CsLiSO₄: space group Pnma, 28 atoms in the primitive cell, 15.91 Å³ per atom, 3.52 g/cm³", "Neighbours: Cs has 11 O at 3.16 to 3.59 Å [4 more O at 3.81 to 3.84 Å]. Li has 4 O (2 at 1.89 and 2 at 1.91 Å) [LiO₄ tetrahedron, angles 104 to 114°]. S has 4 O (1 at 1.48, 1 at 1.49 and 2 at 1.50 Å). O1 has 1 S at 1.48 Å, 1 Li at 1.89 Å and 3 Cs at 3.39 Å. O2 has 1 S at 1.49 Å, 1 Li at 1.89 Å and 4 Cs (2 at 3.37 and 2 at 3.59 Å). O3 has 1 S at 1.50 Å, 1 Li at 1.91 Å and 2 Cs at 3.16 Å. The shortest Cs–Li distance is 3.66 Å and Cs–S 3.79 Å.", "DFT ends in this structure both from the starting structure and from a learned potential's guess.", "Formation energy: −2.025 eV per atom, from bcc Cs (space group Im-3m), bcc Li (space group Im-3m), orthorhombic S₈ (space group Fddd) and O₂ molecules.", "Magnetism: no moments survive from a start with parallel spins.", "Band gap (vdW-DF3-opt2): 5.31 eV, direct, at Γ."]}, "run_times": {"this_calculation": ["The learned potential PET-MAD, first guess at the structure, which DFT may not use (28 atoms): 19 s on 4 vCPUs (Intel Xeon).", "VASP, vdW-DF3-opt2 single point, 3 runs (28 atoms): from 1.8 min to 2.5 min (both of those: 12 k-points, spin-polarised, light settings) on 32 vCPUs, summing to 6.6 min.", "The learned potential PET-OMat, finite-difference Hessian to precondition DFT's relaxation, 2 runs (28 atoms): 11 to 12 s each on 4 vCPUs (AMD EPYC).", "VASP, vdW-DF3-opt2 relaxation, 2 runs (28 atoms, 12 k-points): 3.8 min (5 steps) and 5.0 min (3 steps) on 32 vCPUs (AMD EPYC).", "VASP, vdW-DF3-opt2 single point with band energies (28 atoms, 24 k-points, bands at 39 k-points): 3.5 min on 32 vCPUs (AMD EPYC).", "Together these used 10 vCPU-hours."]}}